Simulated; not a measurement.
{"formula": "ScCo2", "space_group": "P6_3/mmc", "property": "Bader charges", "method": {"name": "r²SCAN, with Bader's analysis of the density", "program": "our DFT code", "known_error": "In our tests on over 100 crystals, our DFT code's and VASP's mean charges of an element differed by 0.01 e in the median, and by about 0.3 e at most, in perchlorates, where our DFT code's match a calculation with all the electrons."}, "notes": ["A Bader charge is not an oxidation state: in a salt it's usually smaller, and in an alloy it also counts how the atoms share the space.", "Our own script averages the atoms' charges, and gives any maximum of the density on a bond between two like atoms of a non-metal or metalloid to those atoms.", "Electrons between the atoms, as in an electride, count as an atom's unless the density has a maximum there.", "The remaining notes are on the crystal's structure and ground state.", "r²SCAN can give a metal moments that are too large, or that the real one lacks, and can choose the wrong order."], "values": {"mean_charges_e": {"Sc": 1.47, "Co": -0.74}, "mean_basin_volumes_Å3": {"Sc": 10.7, "Co": 15.3}}, "structure": {"cell": {"a": 4.847, "c": 8.111}, "sites": [["Sc", "4f", "1/3", "2/3", 0.0634], ["Co", "2a", 0, 0, 0], ["Co", "6h", 0.8326, 0.6652, 0.25]], "relaxed_in": "r²SCAN", "starting_structure": "a calculated one from the Open Quantum Materials Database"}, "ground_state": {"method": "r²SCAN", "program": "our DFT code", "energy_above_hull_meV_per_atom": 0, "magnetic_order": "ferromagnetic"}, "run_times": {"this_property": ["Our DFT code, r²SCAN single point with Bader charges (12 atoms, 600 k-points, spin-polarised): 42 s on 16 vCPUs (Intel Xeon)."]}}